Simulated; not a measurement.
{"formula": "NiScF5", "space_group": "C2/c", "property": "relaxed structure and formation energy", "method": {"name": "r²SCAN+U (U = 2.4 eV on Ni)", "program": "dft", "known_error": "On oxides and halides with a U in our tests, it missed measured formation enthalpies by 0.03 eV per atom and volumes by 1% on average. Its competing phases and elements may have used any of our builds. Put on one zero, their energies agreed within 0.13 meV per atom in nine of ten, but about one magnetic run in fifty ended in another state."}, "notes": ["A learned potential took the relaxation's first steps, and DFT finished it. No distortion of lower symmetry was looked for, except any that an order of spins or orbitals brings, so the crystal may be unstable against one.", "The hull is built from a list of measured and predicted phases of these elements, in the same method. Most of those were relaxed by a learned potential and then loosely by DFT, which in a few left the potential's cell as it was.", "The energies of the metals with a U, and of O₂, F₂ and Cl₂, each have a shift that is fitted to measured formation enthalpies.", "In our tests on fluorides of Cr and Co, the method favoured the metal's higher valence by about 0.2 eV per metal atom, which bears on the energy above the hull.", "A label such as F1 counts that element's sites, in the structure's order.", "The formation energy is relative to Ni's fitted energy, hcp Sc (ferromagnetic in r²SCAN, unlike the real metal; the moments lower that metal by about 40 meV per Sc atom) and F₂'s fitted energy.", "Our list of phases has no other structure of this formula, so none was compared.", "In our tests on five chlorides and bromides, the gap in r²SCAN with a U was up to 1.5 eV too narrow. We have tested no fluoride, whose gap may be several eV too narrow.", "r²SCAN+U can choose the wrong magnetic order, or give one to a crystal that really has none."], "values": {"formation_energy_eV_per_atom": -3.387, "energy_above_hull_meV_per_atom": 44, "band_gap_eV": 5.2, "gap_is_direct": false, "least_direct_gap_eV": 5.26, "density_g_per_cm3": 3.69, "volume_Å3_per_atom": 12.77, "magnetic_order": "antiferromagnetic", "kind_of_order_is_decided_in_this_method": true, "net_moment_μB_per_formula_unit": 0.0, "dimensions_of_bonding": 3, "is_polar": false, "nearest_neighbours_Å": {"Ni–F": 1.96, "Sc–F": 1.96}, "neighbours": {"Ni": "6 F (2 at 1.96, 2 at 1.97 and 2 at 2.04 Å) [NiF₆ octahedron, angles 76 to 104°]", "Sc": "7 F at 1.96 to 2.31 Å [distorted ScF₇ pentagonal bipyramid]", "F1": "2 Ni at 1.96 Å and 1 Sc at 2.09 Å", "F2": "1 Ni at 2.04 Å and 2 Sc at 2.07 and 2.31 Å", "F3": "1 Sc at 1.96 Å and 1 Ni at 1.97 Å (Sc–F–Ni 175°)"}, "shortest_distances_of_other_pairs_Å": {"Ni–Sc": 3.39, "Ni–Ni": 3.59, "Sc–Sc": 3.64}, "lowest_mixture_of_other_formulas": [{"formula": "ScF3", "space_group": "Pm-3m", "share_of_atoms": 0.571, "formation_energy_eV_per_atom": -4.272, "structure_is_from": "the Materials Project"}, {"formula": "NiF2", "space_group": "P4_2/mnm", "share_of_atoms": 0.429, "formation_energy_eV_per_atom": -2.309, "structure_is_from": "the Materials Project"}], "energy_above_that_mixture_meV_per_atom": 44}, "structure": {"cell": {"a": 8.583, "b": 6.365, "c": 7.179, "beta": 114.25}, "sites": [["Ni", "4a", 0, 0, 0], ["Sc", "4e", 0, 0.4524, 0.25], ["F", "4e", 0, 0.1243, 0.25], ["F", "8f", 0.0123, 0.3158, 0.9576], ["F", "8f", 0.2501, 0.4647, 0.3671]], "relaxed_in": "r²SCAN+U (U = 2.4 eV on Ni)", "before_relaxation": {"source": "a calculated one from the Alexandria database", "space_group": "C2/c", "cell": {"a": 8.662, "b": 6.426, "c": 7.27, "beta": 114.4}, "sites": [["Ni", "4a", 0, 0, 0], ["Sc", "4e", 0, 0.4542, 0.25], ["F", "4e", 0, 0.1245, 0.25], ["F", "8f", 0.0121, 0.3157, 0.9568], ["F", "8f", 0.2498, 0.4659, 0.3671]]}}, "notes_on_the_results": {"notes": ["Through its 6 F, Ni shares edges with 2 Sc, and corners with 2 Ni (Ni–F–Ni 132°) and 4 Sc. Through its 7 F, Sc shares edges with 2 Ni and 2 Sc, and corners with 4 Ni.", "Occupations of the d shells' natural orbitals, out of 1 for each spin, with U = 2.4 eV on Ni: Ni, majority 1.00 × 5 and minority 1.00 × 3, 0.11, 0.09.", "The band gap is indirect, from the zone-boundary point k = (0.5, 0.5, 0) to the zone-boundary point k = (0, 0, 0.5). The least direct gap lies at the zone-boundary point k = (1, 0, 0). Here k is in the reciprocal axes of the conventional cell."]}, "run_times": {"relaxation_and_ground_state": ["The learned potential PET-OMat, first guess at the structure, which DFT may not use (14 atoms): 10 s on 4 vCPUs (AMD EPYC).", "r²SCAN+U single point, 7 runs (14 atoms): from 10 s (60 k-points, light settings) to 16 s (72 k-points, spin-polarised, light settings) on 4 vCPUs (AMD EPYC), summing to 95 s.", "r²SCAN+U single point, 8 runs (spin-polarised): from 6 s (28 atoms, 30 k-points, light settings) to 19 s (14 atoms, 245 k-points) on 16 vCPUs (AMD EPYC), summing to 92 s.", "r²SCAN+U relaxation (14 atoms, 60 k-points, spin-polarised, 5 steps): 11 s on 16 vCPUs (AMD EPYC).", "r²SCAN+U single point with band energies, 2 runs (14 atoms, 245 k-points, spin-polarised): 23 s (bands at 186 k-points) and 26 s (bands at 82 k-points) on 16 vCPUs (AMD EPYC).", "Together these used 48 vCPU-minutes."]}}